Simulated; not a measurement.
{"formula": "C10H12BN3O2", "space_group": "Pc", "property": "refractive index and optical absorption", "method": {"name": "r²SCAN+rVV10 by independent particles, moved to HSE06's gap, without excitons, local fields, phonons or spin–orbit coupling", "program": "dft", "known_error": "In our tests on three crystals of molecules or rare-gas atoms the refractive index was 6 to 9% too high, partly because their relaxed cells are denser than the measured ones."}, "notes": ["Local fields, which are strong in a molecule or a molecular ion, would lower the index most along its bonds, and can halve the birefringence, though they hardly changed a carbonate's.", "The onsets rest on HSE06's gap, which is too narrow in such crystals, and leave out excitons, which lower a real edge and so take back much of that error, or reverse it. In our two tests, that gap lay 0.3 and 0.4 eV above the measured edge of absorption.", "Coordinates of k are in the reciprocal axes of the conventional cell.", "The remaining notes are on the crystal's structure and ground state.", "In a crystal of molecules, the gap in r²SCAN+rVV10 was typically 35 to 45% narrower than by G₀W₀ in our tests."], "structure": {"cell": {"a": 8.449, "b": 5.845, "c": 10.11, "beta": 105.49}, "sites": [["C", "2a", 0, 0.0589, 0], ["C", "2a", 0.0123, 0.4236, 0.1327], ["C", "2a", 0.3885, 0.0991, 0.2255], ["C", "2a", 0.4521, 0.2966, 0.3217], ["C", "2a", 0.6695, 0.4131, 0.0842], ["C", "2a", 0.7472, 0.2469, 0.0264], ["C", "2a", 0.761, 0.4169, 0.6673], ["C", "2a", 0.9, 0.1065, 0.399], ["C", "2a", 0.9188, 0.2481, 0.0517], ["C", "2a", 0.9309, 0.4126, 0.6903], ["H", "2a", 0.2213, 0.292, 0.5359], ["H", "2a", 0.2754, 0.4992, 0.3674], ["H", "2a", 0.3827, 0.3627, 0.7749], ["H", "2a", 0.4672, 0.2403, 0.4273], ["H", "2a", 0.5712, 0.3536, 0.3117], ["H", "2a", 0.5367, 0.4121, 0.0642], ["H", "2a", 0.6737, 0.1169, 0.9617], ["H", "2a", 0.6981, 0.288, 0.7116], ["H", "2a", 0.8156, 0.1996, 0.4446], ["H", "2a", 0.8258, 0.0198, 0.3077], ["H", "2a", 0.9792, 0.2306, 0.3683], ["H", "2a", 1.0015, 0.2779, 0.7537], ["B", "2a", 0.2023, 0.4182, 0.1406], ["O", "2a", 0.2472, 0.4557, 0.5329], ["O", "2a", 0.4565, 0.0896, 0.7364], ["N", "2a", 0.156, 0.0116, 0.0433], ["N", "2a", 0.2487, 0.1651, 0.1349], ["N", "2a", 0.3283, 0.4834, 0.2864]], "relaxed_in": "r²SCAN+rVV10", "starting_structure": "a measured one from the Crystallography Open Database"}, "values": {"refractive_index_at_long_wavelengths": 1.8, "electronic_permittivity": 3.24, "refractive_index_at_589_nm": 1.86, "refractive_index_at_589_nm_by_polarisation": {"along c": 1.68, "along b": 1.83, "perpendicular to the bc plane": 2.06}, "birefringence_at_long_wavelengths": 0.308, "birefringence_at_589_nm": 0.377, "abbe_number": 17, "onset_of_direct_absorption_at_1_per_μm_eV": 3.97, "onset_above_band_gap_eV": 0.0, "onset_of_direct_absorption_at_10_per_μm_eV": 4.01, "direct_absorption_at_589_nm_per_μm": 0, "efficiency_of_an_ideal_solar_cell_0.5_μm_thick_by_direct_absorption_percent": 0.0}, "ground_state": {"method": "r²SCAN+rVV10", "program": "dft", "energy_above_hull_meV_per_atom": 203, "magnetic_order": "none"}, "notes_on_the_results": {"notes": ["Every transition is moved up by 0.80 eV, which makes the least direct gap 3.97 eV, as in HSE06. That is also its band gap.", "The transition across r²SCAN+rVV10's least direct gap, at the zone-boundary point k = (0, 0.5, 0), is weak: its Kane energy 2|p|²/m is 0.33 eV, as a mean over polarisations. The first transition at that point whose mean Kane energy is 1 eV or more lies 0.09 eV higher. But absorption is strong just above that gap, so the transition across the least direct gap doesn't describe the edge.", "Some polarisation reaches 1 per μm at 3.97 eV, and at 4.08 eV all of them do, a spread of 0.11 eV. The first polarisation lies along b and the last along c, 90° apart.", "Up to 11 eV, the mean ε₂, smoothed by 0.1 eV, has 5 peaks, of which the lowest in energy and the most prominent are 5.4 at 4.1 eV, 2.5 at 4.8 eV, 1.6 at 5.4 eV and 4.4 at 6.0 eV."]}, "run_times": {"this_property": ["HSE06 single point with band energies (56 atoms, 12 k-points, bands at 7 k-points): 25 s on 16 vCPUs (AMD EPYC).", "r²SCAN+rVV10 single point with independent-particle optics (56 atoms, 36 k-points, 18-point k-mesh for the optics, 207 bands, k·p interpolation between the k-points): 71 s on 16 vCPUs (Intel Xeon).", "r²SCAN+rVV10 single point with independent-particle optics (56 atoms, 36 k-points, 1 k-point for the optics, 76 empty bands): 33 s on 16 vCPUs (AMD EPYC).", "Together these used 34 vCPU-minutes."]}}